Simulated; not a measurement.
{"formula": "Mo3N2", "space_group": "R-3m", "property": "surface energy and work function", "of": {"face": "(0 0 0 1)", "terminations": ["half a plane of N, with Mo at 1.45 Å beneath it as cut", "half a plane of N, with Mo at 1.36 Å beneath it as cut"]}, "method": {"name": "r²SCAN on a slab", "program": "dft", "known_error": "In our r²SCAN tests, work functions were 0.2 eV too low on average and up to 0.7 (37 faces of 16 crystals), and five elements' mean surface energies within 21% of measurement; compounds' are untested."}, "notes": ["The surface stress is rough: in our test on one face of a metal, it went from 0.8 to 1.9 N/m with the mesh and the thickness.", "The cut leaves half of one plane on each side, and a face that ends in a whole plane can have very different values.", "The cut breaks 42.6 Mo–N (2.13 to 2.20 Å) and 14.2 Mo–Mo (2.81 Å) bonds per nm², for the two new faces together.", "The slab's two sides differ, so its energy and stress are their means, and any pair of numbers is in the order of the terminations.", "The slab is bare and stoichiometric. A learned potential (PET-OMat) chose its cut and starting positions, from which r²SCAN relaxed it, with its middle held. A reconstruction may have been missed, and no other thickness was tried."], "structure": {"cell": {"a": 2.851, "c": 23.88}, "sites": [["Mo", "3a", 0, 0, 0], ["Mo", "6c", 0, 0, 0.1178], ["N", "6c", 0, 0, 0.2724]], "relaxed_in": "r²SCAN", "starting_structure": "a calculated one from the Open Quantum Materials Database", "slab": {"atoms": 20, "thickness_A": 15.9, "surface_cell": {"a": 2.85, "b": 4.94, "gamma": 90.0}}}, "values": {"mean_surface_energy_J_per_m2": 2.72, "work_function_eV": [5.55, 5.56], "mean_tensile_surface_stress_averaged_over_directions_N_per_m": -1.6, "outer_atoms_move_out_from_slab_middle_A": [{"N": -0.43}, {"N": -0.32}]}, "ground_state": {"method": "r²SCAN", "program": "dft", "energy_above_hull_meV_per_atom": 15, "magnetic_order": "none"}, "notes_on_the_results": {"notes": ["Another cut of this face gives 3.23 J/m², as the mean of its two sides."]}, "run_times": {"this_property": ["The learned potential PET-OMat, first guess at the structure, which DFT may not use (5 atoms): 11 s on 4 vCPUs (AMD EPYC).", "The learned potential PET-OMat, screening and relaxations of candidate slabs, 3 runs (at most 112 atoms): from 34 s (1 face) to 2.4 min (12 faces) on 16 vCPUs, summing to 3.6 min.", "r²SCAN relaxation in a fixed cell, 4 runs (cell with vacuum): from 10 s (10 atoms, 169 k-points, 7 steps) to 53 s (30 atoms, 65 k-points, 8 steps) on 16 vCPUs (AMD EPYC), summing to 2.2 min.", "r²SCAN single point, 4 runs: from 27 s (10 atoms, 1,881 k-points) to 34 s (30 atoms, 133 k-points, cell with vacuum) on 16 vCPUs (AMD EPYC), summing to 2.0 min.", "r²SCAN single point, 4 runs: from 18 s (10 atoms, 361 k-points, cell with vacuum) to 60 s (5 atoms, 3,591 k-points) on 4 vCPUs (AMD EPYC), summing to 2.7 min.", "Together these used 2.3 vCPU-hours.", "These runs were for 4 cuts of its faces together."]}}